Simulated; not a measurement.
{"formula": "Hf4CuInN2", "space_group": "P-6m2", "property": "relaxed structure and formation energy", "method": {"name": "r²SCAN", "program": "dft", "known_error": "On compounds other than oxides and halides in our tests, it missed measured formation enthalpies by 0.06 eV per atom and volumes by 1.6% on average. Its competing phases and elements may have used any of our builds. Put on one zero, their energies agreed within 0.13 meV per atom in nine of ten, but about one magnetic run in fifty ended in another state."}, "notes": ["A learned potential took the relaxation's first steps, and DFT finished it. No distortion of lower symmetry was looked for, except any that an order of spins or orbitals brings, so the crystal may be unstable against one.", "The values with spin–orbit coupling rest on a further run, with no atom moved. All the others leave it out.", "The hull is built from a list of measured and predicted phases of these elements, in the same method. Most of those were relaxed by a learned potential and then loosely by DFT, which in a few left the potential's cell as it was.", "In our tests the cohesive energies of 22 transition metals missed by 0.4 eV per atom on average, and a compound carries its elements' errors in proportion.", "The states at the Fermi level are averaged over about 0.1 eV.", "A label such as Hf1 counts that element's sites, in the structure's order.", "Our list of phases has no other structure of this formula, so none was compared."], "structure": {"cell": {"a": 3.223, "c": 14.071}, "sites": [["Hf", "2g", 0, 0, 0.3258], ["Hf", "2h", "1/3", "2/3", 0.147], ["Cu", "1a", 0, 0, 0], ["In", "1d", "1/3", "2/3", 0.5], ["N", "2i", "2/3", "1/3", 0.2361]], "relaxed_in": "r²SCAN", "before_relaxation": {"source": "a calculated one from the Open Quantum Materials Database", "space_group": "P-6m2", "cell": {"a": 3.231, "c": 14.084}, "sites": [["Hf", "2g", 0, 0, 0.3256], ["Hf", "2h", "1/3", "2/3", 0.1478], ["Cu", "1a", 0, 0, 0], ["In", "1d", "1/3", "2/3", 0.5], ["N", "2i", "2/3", "1/3", 0.2368]]}}, "values": {"formation_energy_eV_per_atom": -1.028, "energy_above_hull_meV_per_atom": 89, "cohesive_energy_eV_per_atom": 6.19, "band_gap_eV": 0.0, "states_at_fermi_level_per_eV_per_atom": 0.4, "unenhanced_sommerfeld_coefficient_mJ_per_K2_per_mol_of_atoms": 0.94, "density_g_per_cm3": 12.07, "volume_Å3_per_atom": 15.82, "magnetic_order": "none", "formation_energy_with_spin_orbit_eV_per_atom": -1.03, "band_gap_with_spin_orbit_eV": 0.0, "states_at_fermi_level_with_spin_orbit_per_eV_per_atom": 0.44, "dimensions_of_bonding": 3, "is_polar": false, "nearest_neighbours_Å": {"Hf–N": 2.24, "Hf–Cu": 2.78, "Hf–In": 3.08}, "neighbours": {"Hf1": "3 N at 2.25 Å, 3 In at 3.08 Å and 9 Hf (3 at 3.13 and 6 at 3.22 Å)", "Hf2": "3 N at 2.24 Å, 3 Cu at 2.78 Å and 9 Hf (3 at 3.13 and 6 at 3.22 Å)", "Cu": "6 Hf at 2.78 Å and 6 Cu at 3.22 Å [distorted anticuboctahedron]", "In": "6 Hf at 3.08 Å and 6 In at 3.22 Å [anticuboctahedron]", "N": "6 Hf (3 at 2.24 and 3 at 2.25 Å) [NHf₆ octahedron]"}, "lowest_mixture_of_other_formulas": [{"formula": "Hf2InN", "space_group": "P6_3/mmc", "share_of_atoms": 0.333, "formation_energy_eV_per_atom": -1.136, "structure_is_by_analogy": true}, {"formula": "Hf4CuN2", "space_group": "Cmcm", "share_of_atoms": 0.292, "formation_energy_eV_per_atom": -1.232, "structure_is_from": "Alexandria"}, {"formula": "Hf2Cu2In", "space_group": "P4_2/mnm", "share_of_atoms": 0.208, "formation_energy_eV_per_atom": -0.283, "structure_is_from": "the Materials Project"}, {"formula": "HfN", "space_group": "P6_3/mmc", "share_of_atoms": 0.167, "formation_energy_eV_per_atom": -1.918, "structure_is_from": "OQMD"}], "energy_above_that_mixture_meV_per_atom": 89}, "notes_on_the_results": {"notes": ["Through its 3 N, each Hf shares edges with 3 Hf, and corners with 9 Hf (Hf–N–Hf 92 to 180°). That count leaves out Cu and In.", "The formation energy is relative to hcp Hf, fcc Cu, tetragonal In and N₂ molecules.", "The HfN in the mixture lies 39 meV per atom below a measured form, which is in space group Fm-3m (COD 1539063).", "No lower state came from starting with parallel spins."]}, "run_times": {"relaxation_and_ground_state": ["The learned potential PET-MAD, first guess at the structure, which DFT may not use (8 atoms): 10 s on 4 vCPUs (Intel Xeon).", "r²SCAN single point, 5 runs (8 atoms): from 14 s (363 k-points, light settings) to 31 s (900 k-points) on 4 vCPUs (Intel Xeon), summing to 1.8 min.", "r²SCAN relaxation (8 atoms, 432 k-points, 5 steps): 31 s on 4 vCPUs (Intel Xeon).", "r²SCAN relaxation (8 atoms, 900 k-points, 5 steps): 28 s on 16 vCPUs (Intel Xeon).", "r²SCAN single point with band energies (8 atoms, 432 k-points, bands at 150 k-points): 69 s on 4 vCPUs (Intel Xeon).", "r²SCAN single point with density of states (8 atoms, 162 k-points, 1,296-point k-mesh for the density of states): 42 s on 4 vCPUs (Intel Xeon).", "r²SCAN+SOC single point with density of states (8 atoms, 162 k-points, 1,296-point k-mesh for the density of states): 16 s on 16 vCPUs (AMD EPYC).", "Together these used 29 vCPU-minutes."]}}